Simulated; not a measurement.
{"material": "amorphous Sb₃₁Se₆₉", "family": "infrared chalcogenide glasses", "design": {"base": "Se", "second": "Sb", "second_percent": 31, "third": null, "third_percent": 0, "fourth": null, "fourth_percent": 0}, "nominal_atomic_percent": {"Sb": 31.0, "Se": 69.0}, "method": "One cell of this glass. A learned potential (a NEP) made a melt of about 100 atoms at 1400 K. The DFT code then cooled it on r²SCAN+rVV10's own forces, from 1200 to 300 K at 14 K/ps under 0.3 GPa, at Γ, with large-core PAW datasets, a cutoff of 300 eV, a smearing of 0.15 eV, steps of 10 fs and a loose convergence of the electrons. It then relaxed the atoms and the volume at 0 K, with its usual datasets. One cell's values scatter about the glass's. The load was chosen to bring six trial glasses near their measured densities when a learned potential cooled them. So fast a quench leaves more disorder than a real glass has, and the composition may really crystallise or unmix. The DFT code calculated the cells in r²SCAN+rVV10 at Γ, without spin. A cell counts as relaxed if no force is over 0.15 eV/Å. A learned potential proposes how the ions follow a strain or a field, and directions in which it slides are pinned. That can leave one cell's modulus a fifth too high. The moduli are Voigt's averages, an upper bound. Neighbours are counted within 0.4 Å of the sum of their covalent radii but not across four-membered rings, and their means are over the atoms. The mean bond length averages each kind of bond's median. The formation energy is from the elements' crystals, in the same build and at the same cutoff but on their own k-meshes, with no correction. The electrons' responses are plain r²SCAN's. ε∞ and the Born charges are by perturbation theory, on a shifted 2×2×2 mesh. The spectrum is the DFT code's, of independent electrons on a 2×2×2 mesh, with the empty bands raised by HSE06's shift. Tauc's line is fitted where α is 100,000 to 400,000 per cm. The index is at 1550 nm, from that spectrum alone. The index leaves out the defects' absorption, below the Tauc gap or under 0.25 eV in r²SCAN. From that cut up to the foot of the range of Tauc's fit, or to 0.2 eV above the cut if that is higher, ε₂ is capped by a curve of Tauc's form, (1 − cut/E)², which is scaled to meet the spectrum there, so that ε₂ falls to zero with no step. That shape is a choice. The cut, and the share of ε₂ that the cap keeps, are the whole glass's. A nearly gapless cell's index can be a fifth from the others'. In plain r²SCAN this cell's gap is 1.27 eV at Γ, but 1.16 eV on the spectrum's mesh, so a gap at Γ overstates its band gap.", "check_against_measurements": "None of these values has been checked against measurements.", "atoms_in_the_cell": {"Sb": 32, "Se": 71}, "density_g_per_cm3": 4.853, "youngs_modulus_gpa": null, "mean_coordination": 2.33, "mean_bond_length_angstrom": 2.573, "formation_energy_ev_per_atom": -0.122, "static_dielectric_constant": 16.425, "refractive_index": 2.962, "tauc_gap_ev": 1.569, "bulk_modulus_gpa": null, "shear_modulus_gpa": null, "electronic_dielectric_constant": 8.863, "hse06_gap_between_levels_at_gamma_ev": 1.66, "failures": [], "structure_relaxed_by_dft": {"cubic_cell_side_angstrom": 14.815, "positions_angstrom": {"Sb": [[5.951, 5.158, 2.146], [1.957, 5.196, 6.354], [12.678, 8.801, 8.3], [8.887, 12.55, 3.394], [9.489, 7.642, 2.079], [7.175, 0.392, 0.074], [4.268, 8.398, 4.266], [8.079, 10.642, 9.806], [2.509, 10.465, 6.633], [2.082, 12.9, 11.517], [9.623, 2.833, 2.042], [0.356, 2.63, 13.819], [12.529, 11.539, 5.388], [5.15, 14.446, 9.278], [5.743, 3.852, 5.883], [8.639, 9.333, 5.744], [5.383, 12.308, 1.395], [0.867, 9.696, 12.651], [4.316, 3.424, 14.548], [1.977, 10.525, 2.23], [10.124, 1.339, 8.7], [12.598, 5.269, 1.656], [9.481, 10.276, 13.819], [14.241, 1.611, 7.863], [3.686, 5.736, 11.739], [8.411, 14.444, 11.707], [12.408, 14.619, 12.294], [1.084, 13.624, 4.325], [12.981, 9.474, 0.792], [1.484, 5.348, 1.696], [5.756, 0.019, 5.301], [1.702, 7.602, 9.493]], "Se": [[3.3, 12.307, 3.742], [13.258, 0.034, 5.946], [10.731, 13.877, 14.268], [3.686, 8.27, 11.197], [10.774, 5.361, 11.326], [6.79, 1.706, 6.968], [2.685, 0.909, 7.401], [6.65, 8.357, 7.109], [11.503, 13.82, 8.651], [13.098, 7.629, 2.681], [2.763, 2.511, 12.68], [6.251, 5.12, 11.926], [5.017, 0.081, 1.501], [14.439, 4.179, 3.158], [6.491, 5.574, 8.573], [3.904, 6.028, 14.305], [5.889, 10.072, 8.51], [10.099, 1.602, 11.283], [1.621, 8.971, 4.498], [10.621, 4.787, 3.403], [3.405, 11.771, 14.55], [0.489, 8.486, 0.144], [6.406, 1.143, 12.5], [8.864, 8.353, 10.694], [4.469, 12.293, 10.506], [9.644, 10.797, 7.642], [13.0, 9.009, 5.738], [8.158, 4.224, 0.355], [10.787, 10.797, 3.555], [0.934, 12.591, 6.696], [11.291, 8.273, 13.977], [7.101, 11.14, 4.64], [3.433, 2.823, 8.608], [9.543, 6.156, 14.72], [3.279, 7.309, 7.081], [3.966, 5.859, 3.857], [14.449, 7.934, 11.31], [3.014, 13.974, 13.711], [12.16, 1.53, 4.543], [13.766, 6.408, 8.276], [6.669, 3.072, 3.537], [7.308, 6.997, 3.365], [7.74, 13.983, 9.254], [11.662, 2.487, 0.376], [2.675, 3.043, 1.709], [13.887, 2.907, 11.525], [1.589, 4.277, 8.794], [10.21, 7.653, 8.272], [14.15, 14.46, 9.609], [11.972, 0.239, 1.055], [6.589, 3.706, 10.096], [9.529, 13.793, 5.661], [13.109, 5.186, 11.555], [0.173, 5.16, 14.23], [1.01, 9.99, 8.706], [1.451, 0.422, 10.582], [7.832, 5.157, 6.691], [14.309, 13.037, 13.42], [14.25, 5.827, 6.019], [8.273, 9.873, 1.237], [14.055, 12.021, 3.298], [3.388, 1.277, 5.181], [7.605, 8.959, 12.691], [12.148, 2.95, 8.321], [4.093, 9.125, 1.694], [10.314, 5.414, 9.025], [9.891, 1.263, 5.286], [11.156, 12.848, 10.756], [5.178, 13.085, 7.055], [7.175, 12.695, 14.289], [13.386, 10.958, 12.789]]}}, "notes_on_the_results": {"why_null": "Values of youngs_modulus_gpa, bulk_modulus_gpa and shear_modulus_gpa that aren't known to be sound are left out."}, "run_times": ["melt and quench on a learned NEP in LAMMPS, and an anneal on PET-MAD-S 1.6, of which only 4 hot melts are used here, 6 runs (97 to 103 atoms): 1,080 to 1,459 s each on 4 vCPUs (AMD EPYC).", "r²SCAN+rVV10 dynamics in the DFT code, for one of a quench's four stages, 16 runs (97 to 103 atoms): 147 to 238 s each on one H200.", "r²SCAN+rVV10 relaxation, 4 runs (97 to 103 atoms): 116 to 323 s each on 8 vCPUs (AMD EPYC, Intel Xeon).", "r²SCAN optical spectrum and HSE06 levels in the DFT code, 4 runs (97 to 103 atoms): 167 to 558 s each on 16 vCPUs (AMD EPYC, Intel Xeon).", "r²SCAN+rVV10 elastic constants in the DFT code, with the ions' moves proposed by the learned potential PET-MAD-S 1.6, 4 runs (97 to 103 atoms): 230 to 693 s each on 16 vCPUs (AMD EPYC, Intel Xeon).", "r²SCAN response to a field in the DFT code, 4 runs (97 to 103 atoms): 470 to 1,224 s each on 16 vCPUs (AMD EPYC, Intel Xeon).", "r²SCAN+rVV10 force constants in the DFT code, along moves proposed by the learned potential PET-MAD-S 1.6, 4 runs (97 to 103 atoms): 165 to 229 s each on 16 vCPUs (AMD EPYC, Intel Xeon)."]}